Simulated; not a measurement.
{"formula": "CsAuBr3", "space_group": "I4/mmm", "property": "cell", "units": {"volume": "Å³ per atom", "a": "Å", "c": "Å"}, "notes": ["A calculated cell leaves out zero-point and thermal expansion, unless its method names them.", "The starting structure is a calculated one from the Materials Project, with 10 atoms in the primitive cell.", "A method without structure_from relaxed the crystal itself. Its time sums all of its runs on this crystal, with any search of magnetic orders. A method with structure_from starts from that ground state, whose runs its time leaves out, and so does one with relaxed_again_from, which then relaxes the crystal by its own method. Runs on elements and free atoms, which many crystals share, are mostly left out too. Machines differ, so like runs' times can differ severalfold. K-points are counted before symmetry."], "calculated": {"the local density approximation": [{"method": "LDA", "program": "our DFT code", "values": {"volume": 30.63, "a": 7.486, "c": 10.931}, "vCPU_hours": 0.099, "longest_run": "Our DFT code, LDA single point with band energies (10 atoms, 75 k-points, bands at 60 k-points): 11 s on 4 vCPUs (AMD EPYC)"}], "GGAs": [{"method": "AM05", "program": "VASP 6.6.1", "values": {"volume": 35.42, "a": 7.801, "c": 11.643}}, {"method": "BLYP", "program": "our DFT code", "values": {"volume": 41.87, "a": 8.262, "c": 12.267}, "vCPU_hours": 0.089, "longest_run": "Our DFT code, BLYP single point with band energies (10 atoms, 3×3×3 k-mesh, bands at 24 k-points): 18 s on 4 vCPUs (AMD EPYC)"}, {"method": "PBE", "program": "VASP 6.6.1", "values": {"volume": 37.15, "a": 7.937, "c": 11.794}}, {"method": "PBE", "program": "our DFT code", "values": {"volume": 37.22, "a": 7.943, "c": 11.798}, "vCPU_hours": 0.098, "longest_run": "Our DFT code, PBE single point with band energies (10 atoms, 75 k-points, bands at 60 k-points): 29 s on 4 vCPUs (AMD EPYC)"}, {"method": "PBEsol", "program": "our DFT code", "values": {"volume": 32.96, "a": 7.648, "c": 11.271}, "vCPU_hours": 0.079, "longest_run": "Our DFT code, PBEsol single point with band energies (10 atoms, 75 k-points, bands at 60 k-points): 16 s on 4 vCPUs (AMD EPYC)"}, {"method": "PBEsol", "program": "VASP 6.6.1", "values": {"volume": 32.96, "a": 7.64, "c": 11.294}}, {"method": "revPBE", "program": "our DFT code", "values": {"volume": 43.0, "a": 8.318, "c": 12.43}, "vCPU_hours": 0.079, "longest_run": "Our DFT code, revPBE relaxation (10 atoms, 75 k-points, 7 steps): 14 s on 4 vCPUs (AMD EPYC)"}, {"method": "RPBE", "program": "our DFT code", "values": {"volume": 44.46, "a": 8.418, "c": 12.549}, "vCPU_hours": 0.072, "longest_run": "Our DFT code, RPBE relaxation (10 atoms, 75 k-points, 7 steps): 13 s on 4 vCPUs (AMD EPYC)"}], "GGAs with dispersion forces": [{"method": "BEEF-vdW", "program": "VASP 6.6.1", "values": {"volume": 38.82, "a": 8.08, "c": 11.892}}, {"method": "optB86b-vdW", "program": "VASP 6.6.1", "values": {"volume": 33.52, "a": 7.7, "c": 11.308}}, {"method": "optB88-vdW", "program": "VASP 6.6.1", "values": {"volume": 34.15, "a": 7.751, "c": 11.367}}, {"method": "PBE+D3", "program": "our DFT code", "values": {"volume": 34.12, "a": 7.74, "c": 11.393}, "vCPU_hours": 0.077, "longest_run": "Our DFT code, PBE+D3 single point with band energies (10 atoms, 75 k-points, bands at 60 k-points): 12 s on 4 vCPUs (AMD EPYC)"}, {"method": "rev-vdW-DF2", "program": "VASP 6.6.1", "values": {"volume": 33.76, "a": 7.718, "c": 11.335}}, {"method": "revPBE+D3", "program": "our DFT code", "values": {"volume": 34.73, "a": 7.783, "c": 11.468}, "vCPU_hours": 0.082, "longest_run": "Our DFT code, revPBE+D3 single point with band energies (10 atoms, 75 k-points, bands at 60 k-points): 17 s on 4 vCPUs (AMD EPYC)"}, {"method": "rVV10", "program": "VASP 6.6.1", "values": {"volume": 34.39, "a": 7.777, "c": 11.372}}, {"method": "vdW-DF-cx", "program": "VASP 6.6.1", "values": {"volume": 33.09, "a": 7.663, "c": 11.269}}, {"method": "vdW-DF2", "program": "VASP 6.6.1", "values": {"volume": 38.11, "a": 8.058, "c": 11.74}}, {"method": "vdW-DF3-opt2", "program": "VASP 6.6.1", "values": {"volume": 33.22, "a": 7.679, "c": 11.269}}], "meta-GGAs": [{"method": "LAK", "program": "VASP 6.6.1", "values": {"volume": 36.14, "a": 7.912, "c": 11.547}}, {"method": "MS2", "program": "VASP 6.6.1", "values": {"volume": 34.6, "a": 7.76, "c": 11.49}}, {"method": "revTPSS", "program": "VASP 6.6.1", "values": {"volume": 35.01, "a": 7.789, "c": 11.54}}, {"method": "r²SCAN", "program": "our DFT code", "values": {"volume": 34.99, "a": 7.805, "c": 11.487}, "vCPU_hours": 0.086, "longest_run": "Our DFT code, r²SCAN single point with band energies (10 atoms, 75 k-points, bands at 33 k-points): 12 s on 4 vCPUs (AMD EPYC)"}, {"method": "r²SCAN", "program": "VASP 6.6.1", "values": {"volume": 34.91, "a": 7.793, "c": 11.496}}, {"method": "r²SCAN", "program": "ABINIT 10.8.3", "values": {"volume": 34.93, "a": 7.793, "c": 11.502}}, {"method": "r²SCAN+D3", "program": "our DFT code", "values": {"volume": 33.72, "a": 7.713, "c": 11.336}, "vCPU_hours": 0.1, "longest_run": "Our DFT code, r²SCAN+D3 single point with band energies (10 atoms, 75 k-points, bands at 60 k-points): 17 s on 4 vCPUs (AMD EPYC)"}, {"method": "r²SCAN+D4", "program": "our DFT code", "values": {"volume": 34.17, "a": 7.739, "c": 11.41}, "vCPU_hours": 0.096, "longest_run": "Our DFT code, r²SCAN+D4 single point with band energies (10 atoms, 75 k-points, bands at 33 k-points): 13 s on 4 vCPUs (AMD EPYC)"}, {"method": "r²SCAN+rVV10", "program": "our DFT code", "values": {"volume": 33.19, "a": 7.677, "c": 11.26}, "vCPU_hours": 0.16, "longest_run": "Our DFT code, r²SCAN+rVV10 relaxation (10 atoms, 3×3×3 k-mesh, 6 steps): 15 s on 4 vCPUs (AMD EPYC)"}, {"method": "r²SCAN-L", "program": "VASP 6.6.1", "values": {"volume": 34.98, "a": 7.808, "c": 11.476}}, {"method": "SCAN", "program": "VASP 6.6.1", "values": {"volume": 34.45, "a": 7.77, "c": 11.412}}], "hybrid functionals": [{"method": "B3LYP", "program": "our DFT code", "values": {"volume": 40.61, "a": 8.191, "c": 12.106}, "vCPU_hours": 0.41, "longest_run": "Our DFT code, B3LYP single point with band energies (10 atoms, 75 k-points, bands at 4 k-points): 38 s on 16 vCPUs (AMD EPYC)"}, {"method": "HSE06", "program": "our DFT code", "values": {"volume": 37.11, "a": 7.954, "c": 11.731}, "vCPU_hours": 0.43, "longest_run": "Our DFT code, HSE06 single point with band energies (10 atoms, 75 k-points, bands at 4 k-points): 36 s on 16 vCPUs (AMD EPYC)"}, {"method": "HSE06", "program": "VASP 6.6.1", "values": {"volume": 36.91, "a": 7.928, "c": 11.742}}, {"method": "HSE06+D3", "program": "our DFT code", "values": {"volume": 33.21, "a": 7.674, "c": 11.28}, "vCPU_hours": 0.81, "longest_run": "Our DFT code, HSE06+D3 relaxation (10 atoms, 3×3×3 k-mesh, 5 steps): 89 s on 16 vCPUs (AMD EPYC)"}, {"method": "HSEsol", "program": "our DFT code", "values": {"volume": 34.03, "a": 7.726, "c": 11.402}, "vCPU_hours": 1.4, "longest_run": "Our DFT code, HSEsol relaxation (10 atoms, 3×3×3 k-mesh, 4 steps): 3.7 min on 16 vCPUs (Intel Xeon)"}, {"method": "PBE0", "program": "our DFT code", "values": {"volume": 37.13, "a": 7.964, "c": 11.709}, "vCPU_hours": 0.43, "longest_run": "Our DFT code, PBE0 single point with band energies (10 atoms, 75 k-points, bands at 4 k-points): 46 s on 16 vCPUs (AMD EPYC)"}, {"method": "r²SCAN0", "program": "our DFT code", "values": {"volume": 35.5, "a": 7.859, "c": 11.498}, "vCPU_hours": 0.8, "longest_run": "Our DFT code, r²SCAN0 relaxation (10 atoms, 3×3×3 k-mesh, 5 steps): 2.0 min on 16 vCPUs (AMD EPYC)"}, {"method": "r²SCANh", "program": "our DFT code", "values": {"volume": 35.25, "a": 7.832, "c": 11.493}, "vCPU_hours": 0.79, "longest_run": "Our DFT code, r²SCANh single point with band energies (10 atoms, 75 k-points, bands at 2 k-points): 60 s on 16 vCPUs (AMD EPYC)"}]}, "without_a_value": [{"methods": ["OFR2 in VASP"], "why": "Our set-up doesn't run it."}]}